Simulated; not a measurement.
{"formula": "SrNbSbO6", "space_group": "P-31c", "property": "spin–orbit splittings at the band edges", "method": {"name": "r²SCAN with spin–orbit coupling", "program": "dft", "known_error": "In our tests on 11 semiconductors with no atom heavier than tellurium, r²SCAN's split-off energies were typically 5% under the measured ones (in Carrier and Wei, arXiv:cond-mat/0403409), while its gaps are usually too narrow, and its spin splittings have had only one test against measurement (Sakano et al., arXiv:1205.3005)."}, "notes": ["The bands, and so the gap, were made self-consistent with spin–orbit coupling, with no atom moved.", "The crystal has an inversion, which with time reversal keeps every level twofold, so no band's spins are split.", "The remaining notes are on the crystal's structure and ground state.", "In a wide-gap oxide of Ti, V, Nb, Ta, Mo or W, the gap in r²SCAN is typically 0 to 15% below the measured edge of absorption, by our tests."], "structure": {"cell": {"a": 5.332, "c": 10.628}, "sites": [["Sr", "2b", 0, 0, 0], ["Nb", "2c", "1/3", "2/3", 0.25], ["Sb", "2d", "2/3", "1/3", 0.25], ["O", "12i", 0.0014, 0.3825, 0.6467]], "relaxed_in": "r²SCAN", "starting_structure": "a calculated one from the Alexandria database"}, "values": {"r²SCAN_gap_without_the_coupling_eV": 3.35, "r²SCAN_gap_with_the_coupling_eV": 3.35, "valence_top_at": "M", "conduction_bottom_at": "Γ", "valence_spin_splitting_meV": 0, "valence_spin_splitting_coefficient_α_eV_Å": 0, "conduction_spin_splitting_meV": 0, "conduction_spin_splitting_coefficient_α_eV_Å": 0}, "ground_state": {"method": "r²SCAN", "program": "dft", "energy_above_hull_meV_per_atom": 58, "magnetic_order": "none"}, "notes_on_the_results": {"notes": ["Without the coupling, neither edge is a threefold level that lies clear of the other bands, so no split-off energy is given."]}, "run_times": {"this_property": ["r²SCAN+SOC single point with band energies (18 atoms, 48 k-points, with a search for the band edges over many further k-points): 18 s on 16 vCPUs (AMD EPYC)."]}}